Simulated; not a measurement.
{"subject": "A step of wet etching: the Si–O bond of SiF₃–OSiF₃, attacked in water by HF₂⁻, with 3 further water molecules", "context": "The cluster is a free molecule that stands for one site of SiO₂, with no lattice to hold it. The etchant is met in buffered and dilute HF. Clusters and etchants are crossed systematically, so this needn't be a workable etch, and one step's rate isn't a film's etch rate.", "cluster_smiles": "F[Si](F)(F)[O:2][Si:1](F)(F)F", "etchant_smiles": "[F-:3].F", "numbered_atoms": "1 is the centre, 2 leaves it, and 3 or an atom like it attacks. Protons on N, O, S and halogens are free to move, so the names are of the starting forms.", "total_charge": -1, "method": {"search": "A learned potential (OrbMol-v2), with a correction for the solvent that we fitted to DFT, searched at random for the complexes, intermediates and saddles, with protons passing directly or by way of the other molecules. It kept only paths on which the named etchant breaks the named bond, though a water may bind the centre too, and which leave the cluster's other bonds whole. So an attack by another of the molecules, on another bond or on a capping group may be faster. Most of that search ran on a quicker network that we taught to copy the potential, which then refined the lowest. All structures are closed shells, so no path by way of radicals, or of the solid's own electrons and holes, was searched.", "structures_and_vibrations": "B3LYP-D4 in PySCF, in a C-PCM continuum of water with SMD's radii (but at least 2 Å for metals), then converged the lowest candidates, followed each saddle downhill to both its ends by relaxations in short steps, and gave the vibrations, by differences of its forces. Its basis is def2-SVP on H to F, and def2-TZVP on heavier atoms without the main groups' f functions, with diffuse functions on N, chalcogens and halogens. Every structure, vibration and energy here is from DFT or beyond. ", "energies": "Final energies are single points by PySCF, in the def2-TZVPD basis with density fitting, in SMD's continuum of water at 25 °C, with SMD18's radii for Br and I and at least 2 Å for each metal. Elements past Kr have def2's scalar-relativistic core potentials, and there is no other relativity, no spin–orbit coupling and no counterpoise correction. The second continuum is C-PCM, with 1.2 times the van der Waals radii (1.32 Å for H, and at least 2.4 Å for metals) and no surface tensions. The values in a vacuum are on the same structures. There most ions with two or more negative charges don't bind their last electrons, which only the basis holds in. CCSD(T) is a composite estimate of its basis limit in a vacuum, with ωB97M-V's solvation energy added: Hartree–Fock in quadruple zeta, MP2's correlation extrapolated from triple and quadruple zeta (both by PySCF), and Psi4's DLPNO-CCSD(T) less its local MP2 in triple zeta, with its normal cut-offs, but for a tight one on pairs and looser ones on triples. The bases are jun-cc-pV(n+d)Z for H, B to F and Al to Cl, cc-pwCVnZ for the d block, and aug-cc-pwCVnZ less its highest diffuse shell for the heavier p block, with core potentials from Cu on. The d block's outer cores and the heavier p block's d shells are correlated, and other cores are frozen. On 14 small reactions of ours, the local approximation was 0.014 eV (0.6% of their mean size) from canonical CCSD(T) on average, and at most 0.04 eV (3%), and bound every complex a little too weakly.", "charges_and_bond_orders": "Charges, Wiberg's bond orders (both in intrinsic atomic orbitals) and frontier levels are ωB97M-V's in SMD. Atoms are numbered by their lines in that point's own structure, and angles are in degrees.", "free_energies": "A free energy adds to each method's energy the zero-point and thermal terms of a rigid rotor and harmonic oscillator, with Grimme's free-rotor entropy for soft modes, at 1 mol/L. Each state is the lowest arrangement that was found for it, with no symmetry number or entropy of conformers, so values are for one bond. Changes of conformer and of hydrogen bonds, the moves of protons away from an intermediate's centre or within the reactants' and products' complexes, and a metal's uptake of water are all taken to be fast.", "barriers_and_rates": "The barrier is the largest rise in free energy along the path, from the separate reactants, their complex, or any intermediate that is reached before that rise's top. B3LYP-D4, with estimated thermal terms, judges which minima off the path are so reached. But where such a minimum seemed deep enough to raise the barrier, and its way in lay within about 30 kJ/mol of that top, ωB97M-V at 25 °C settles it for all methods. Every method's barrier is along the path that is lowest by ωB97M-V, which needn't be its own lowest. Rates are Eyring's, with no tunnelling or recrossing. The continuum is that of pure water at 25 °C at every temperature, which is a rough stand-in for a hot or concentrated bath, and its own entropy is counted in the energy. Bringing molecules together costs a gas's entropy here, so a barrier from the separate reactants probably grows too fast with temperature, by roughly 15 kJ/mol in 100 K, and these rates give no reliable activation energy."}, "known_errors": "These calculations missed their check against measurements, in every method. On 31 measured rates of molecules in water, ωB97M-V's barriers are 13 kJ/mol (17%) off on average, which is over a hundredfold in rate. It orders 49 of 53 clearly different pairs of molecules' rates rightly, but its differences are about as far off as the measured ones are large. Against 19 etch rates of Si, Ge and their compounds, each taken as one site's barrier, it's 27 kJ/mol (30%) off, and orders only 16 of 21 clear pairs rightly, so it doesn't predict selectivities. Its 22 activation energies are 30 kJ/mol (51%) too low on average. No molecule tested an oxidation, fluoride's attack on Si, or any bond of Si or Ge but Si–O, and nothing tested HfO₂, ZrO₂, a low-k film or any III–V compound but AlN. For Si–O bonds, ωB97M-V's barriers are 13 kJ/mol (19%) too high on average for four methylsiloxanes with H₃O⁺ and OH⁻, but 30 (30%) too low against six etch rates of silica. In our own tests, three new searches in place of the one, with an earlier and less thorough way of following them up, moved 102 barriers by 4 kJ/mol (6%) on average, 13 of them by over 10, and by at most 26. Converging and vibrating the structures again in a triple-zeta basis on every atom moved 21 smaller cases' barriers by 1.2 kJ/mol (1.4%) on average, and by at most 4. The forces leave out the grid's response. Adding it, on a finer grid, moved 34 structures' free energies by 0.3 kJ/mol on average (0.4% of a typical barrier), and by at most 3.", "separate_reactants": {"about": "The zero of every level is the cluster alone at 1 mol/L, and the etchant together with its waters at 1 mol/L, each in the continuum. The etchant's waters are arranged as in a further search, for forms with fewer hydrogen bonds, whose softer vibrations lower the free energy. ", "cluster": {"centre": "Si6", "centre's_charge": 2.19, "centre's_neighbours": [{"atoms": "Si6–O5", "group": "O(Si), which leaves", "length_ang": 1.591, "bond_order": 0.72, "charge": -1.03, "hydrogen_bonds_accepted": 0}, {"atoms": "Si6–F7", "group": "F", "length_ang": 1.576, "bond_order": 0.68, "charge": -0.56, "hydrogen_bonds_accepted": 0, "angle_from_the_leaving_atom": 111}, {"atoms": "Si6–F8", "group": "F", "length_ang": 1.577, "bond_order": 0.68, "charge": -0.56, "hydrogen_bonds_accepted": 0, "angle_from_the_leaving_atom": 111}, {"atoms": "Si6–F9", "group": "F", "length_ang": 1.577, "bond_order": 0.68, "charge": -0.56, "hydrogen_bonds_accepted": 0, "angle_from_the_leaving_atom": 111}], "highest_filled_eV": -14.073, "lowest_empty_eV": 0.413}, "etchant_with_its_waters": {"molecules": "HF₂⁻ + 3 H₂O", "highest_filled_eV": -11.33, "imaginary_modes_counted_as_real_per_cm": ["52i"]}}, "mechanism": "associative: the centre takes a new group, and the bond breaks afterwards", "lowest_path_found": [{"point": "held point 1", "what": "No clearly lower saddle was found for this part, in which Si6–F10 forms. So B3LYP-D4 held that bond at a series of lengths, and relaxed each structure from its neighbour, starting from an arrangement that the learned potential had searched for. This is that scan's highest point.", "scan's_lengths_ang": [1.72, 1.83, 1.98, 2.14, 2.31, 2.48, 2.64, 2.8, 2.96, 3.12, 3.28], "scan's_B3LYP-D4_energies_above_a_minimum_with_the_bond_whole_kJ_per_mol": [41.8, 40.9, 49.3, 59.7, 65.2, 67.7, 69.3, 70.3, 70.9, 71.5, 71.7], "free_energy_at_25_C_kJ_per_mol": {"ωB97M-V": 30.9, "PBE0-D3(BJ)": 36.7, "r²SCAN-D4": 23.9, "LC-ωPBE-D3(BJ)": 39.4, "ωB97M-V in C-PCM": 34.4}, "energy_without_thermal_terms_by_ωB97M-V_kJ_per_mol": -39.9, "centre": "Si6", "centre's_charge": 2.16, "centre's_neighbours": [{"atoms": "Si6–O5", "group": "O(Si), which leaves", "length_ang": 1.588, "bond_order": 0.73, "charge": -1.02, "hydrogen_bonds_accepted": 0}, {"atoms": "Si6–F7", "group": "F", "length_ang": 1.577, "bond_order": 0.68, "charge": -0.56, "hydrogen_bonds_accepted": 0, "angle_from_the_leaving_atom": 113}, {"atoms": "Si6–F8", "group": "F", "length_ang": 1.582, "bond_order": 0.67, "charge": -0.56, "hydrogen_bonds_accepted": 0, "angle_from_the_leaving_atom": 110}, {"atoms": "Si6–F9", "group": "F", "length_ang": 1.576, "bond_order": 0.67, "charge": -0.56, "hydrogen_bonds_accepted": 0, "angle_from_the_leaving_atom": 111}, {"atoms": "Si6–F10", "group": "F", "length_ang": 3.279, "bond_order": 0, "charge": -0.62, "hydrogen_bonds_accepted": 3, "angle_from_the_leaving_atom": 73}]}, {"point": "intermediate 1", "what": "an adduct", "molecules": "Si₂OF₇⁻ + HF + 3 H₂O", "free_energy_at_25_C_kJ_per_mol": {"ωB97M-V": -29.7, "PBE0-D3(BJ)": -23.6, "r²SCAN-D4": -34.7, "LC-ωPBE-D3(BJ)": -20.4, "ωB97M-V in C-PCM": -32.9}, "energy_without_thermal_terms_by_ωB97M-V_kJ_per_mol": -112.3, "centre": "Si6", "centre's_charge": 2.07, "centre's_neighbours": [{"atoms": "Si6–O5", "group": "O(Si), which leaves", "length_ang": 1.667, "bond_order": 0.63, "charge": -1.02, "hydrogen_bonds_accepted": 0}, {"atoms": "Si6–F7", "group": "F", "length_ang": 1.636, "bond_order": 0.59, "charge": -0.58, "hydrogen_bonds_accepted": 1, "angle_from_the_leaving_atom": 119}, {"atoms": "Si6–F8", "group": "F", "length_ang": 1.684, "bond_order": 0.53, "charge": -0.63, "hydrogen_bonds_accepted": 0, "angle_from_the_leaving_atom": 92}, {"atoms": "Si6–F9", "group": "F", "length_ang": 1.626, "bond_order": 0.61, "charge": -0.59, "hydrogen_bonds_accepted": 0, "angle_from_the_leaving_atom": 121}, {"atoms": "Si6–F10", "group": "F", "length_ang": 1.695, "bond_order": 0.51, "charge": -0.61, "hydrogen_bonds_accepted": 1, "angle_from_the_leaving_atom": 90}]}, {"point": "saddle 1", "what": "Between the two ends of its descents, Si6–F11 forms and H15 moves from F11 to O14.", "unstable_mode_per_cm": "73i", "that_mode_mostly_changes": ["Si6–F11"], "free_energy_at_25_C_kJ_per_mol": {"ωB97M-V": -23.7, "PBE0-D3(BJ)": -13.7, "r²SCAN-D4": -30.3, "LC-ωPBE-D3(BJ)": -12.6, "ωB97M-V in C-PCM": -21.0}, "energy_without_thermal_terms_by_ωB97M-V_kJ_per_mol": -106.6, "centre": "Si6", "centre's_charge": 2.05, "centre's_neighbours": [{"atoms": "Si6–O5", "group": "O(Si), which leaves", "length_ang": 1.691, "bond_order": 0.6, "charge": -1.02, "hydrogen_bonds_accepted": 0}, {"atoms": "Si6–F7", "group": "F", "length_ang": 1.689, "bond_order": 0.52, "charge": -0.61, "hydrogen_bonds_accepted": 1, "angle_from_the_leaving_atom": 89}, {"atoms": "Si6–F8", "group": "F", "length_ang": 1.667, "bond_order": 0.55, "charge": -0.63, "hydrogen_bonds_accepted": 0, "angle_from_the_leaving_atom": 90}, {"atoms": "Si6–F9", "group": "F", "length_ang": 1.624, "bond_order": 0.59, "charge": -0.6, "hydrogen_bonds_accepted": 0, "angle_from_the_leaving_atom": 106}, {"atoms": "Si6–F10", "group": "F", "length_ang": 1.661, "bond_order": 0.56, "charge": -0.59, "hydrogen_bonds_accepted": 1, "angle_from_the_leaving_atom": 148}, {"atoms": "Si6–F11", "group": "FH", "length_ang": 2.726, "bond_order": 0.07, "charge": -0.56, "hydrogen_bonds_accepted": 0, "angle_from_the_leaving_atom": 72}], "other_changing_bonds": [{"atoms": "F11–H15", "length_ang": 1.061, "bond_order": 0.49}, {"atoms": "O14–H15", "length_ang": 1.319, "bond_order": 0.33}]}, {"point": "intermediate 2", "what": "an adduct", "molecules": "Si₂OF₈²⁻ + H₃O⁺ + 2 H₂O", "free_energy_at_25_C_kJ_per_mol": {"ωB97M-V": -51.2, "PBE0-D3(BJ)": -41.1, "r²SCAN-D4": -58.9, "LC-ωPBE-D3(BJ)": -45.0, "ωB97M-V in C-PCM": -38.6}, "energy_without_thermal_terms_by_ωB97M-V_kJ_per_mol": -144.8, "centre": "Si6", "centre's_charge": 2.0, "centre's_neighbours": [{"atoms": "Si6–O5", "group": "O(Si), which leaves", "length_ang": 1.781, "bond_order": 0.49, "charge": -1.04, "hydrogen_bonds_accepted": 0}, {"atoms": "Si6–F7", "group": "F", "length_ang": 1.694, "bond_order": 0.51, "charge": -0.65, "hydrogen_bonds_accepted": 0, "angle_from_the_leaving_atom": 91}, {"atoms": "Si6–F8", "group": "F", "length_ang": 1.735, "bond_order": 0.46, "charge": -0.61, "hydrogen_bonds_accepted": 1, "angle_from_the_leaving_atom": 89}, {"atoms": "Si6–F9", "group": "F", "length_ang": 1.705, "bond_order": 0.5, "charge": -0.64, "hydrogen_bonds_accepted": 0, "angle_from_the_leaving_atom": 90}, {"atoms": "Si6–F10", "group": "F", "length_ang": 1.693, "bond_order": 0.52, "charge": -0.65, "hydrogen_bonds_accepted": 0, "angle_from_the_leaving_atom": 178}, {"atoms": "Si6–F11", "group": "F", "length_ang": 1.725, "bond_order": 0.47, "charge": -0.61, "hydrogen_bonds_accepted": 1, "angle_from_the_leaving_atom": 88}]}, {"point": "saddle 2", "what": "Between the two ends of its descents, Si6–O5 breaks and H19 moves from O13 to O5.", "unstable_mode_per_cm": "53i", "that_mode_mostly_changes": ["O5–Si6"], "free_energy_at_25_C_kJ_per_mol": {"ωB97M-V": -38.0, "PBE0-D3(BJ)": -29.9, "r²SCAN-D4": -43.6, "LC-ωPBE-D3(BJ)": -26.7, "ωB97M-V in C-PCM": -35.5}, "energy_without_thermal_terms_by_ωB97M-V_kJ_per_mol": -118.3, "centre": "Si6", "centre's_charge": 2.08, "centre's_neighbours": [{"atoms": "Si6–O5", "group": "OH(Si), which leaves", "length_ang": 3.039, "bond_order": 0.04, "charge": -0.94, "hydrogen_bonds_accepted": 0}, {"atoms": "Si6–F7", "group": "F", "length_ang": 1.663, "bond_order": 0.56, "charge": -0.63, "hydrogen_bonds_accepted": 0, "angle_from_the_leaving_atom": 84}, {"atoms": "Si6–F8", "group": "F", "length_ang": 1.684, "bond_order": 0.53, "charge": -0.61, "hydrogen_bonds_accepted": 1, "angle_from_the_leaving_atom": 86}, {"atoms": "Si6–F9", "group": "F", "length_ang": 1.62, "bond_order": 0.6, "charge": -0.6, "hydrogen_bonds_accepted": 0, "angle_from_the_leaving_atom": 178}, {"atoms": "Si6–F10", "group": "F", "length_ang": 1.643, "bond_order": 0.58, "charge": -0.59, "hydrogen_bonds_accepted": 0, "angle_from_the_leaving_atom": 70}, {"atoms": "Si6–F11", "group": "F", "length_ang": 1.653, "bond_order": 0.57, "charge": -0.59, "hydrogen_bonds_accepted": 1, "angle_from_the_leaving_atom": 73}], "other_changing_bonds": [{"atoms": "O5–H19", "length_ang": 1.043, "bond_order": 0.61}, {"atoms": "O13–H19", "length_ang": 1.478, "bond_order": 0.22}]}, {"point": "the products' complex", "molecules": "SiH₂OF₅⁻ + SiHOF₃ + 2 H₂O", "free_energy_at_25_C_kJ_per_mol": {"ωB97M-V": -63.2, "PBE0-D3(BJ)": -48.3, "r²SCAN-D4": -67.3, "LC-ωPBE-D3(BJ)": -50.7, "ωB97M-V in C-PCM": -59.2}, "energy_without_thermal_terms_by_ωB97M-V_kJ_per_mol": -154.8, "centre": "Si6", "centre's_charge": 2.01, "centre's_neighbours": [{"atoms": "Si6–O5", "group": "OH(Si), which leaves", "length_ang": 3.679, "bond_order": 0, "charge": -0.92, "hydrogen_bonds_accepted": 0}, {"atoms": "Si6–F7", "group": "F", "length_ang": 1.67, "bond_order": 0.55, "charge": -0.64, "hydrogen_bonds_accepted": 0}, {"atoms": "Si6–F8", "group": "F", "length_ang": 1.689, "bond_order": 0.51, "charge": -0.62, "hydrogen_bonds_accepted": 0}, {"atoms": "Si6–F9", "group": "F", "length_ang": 1.724, "bond_order": 0.47, "charge": -0.6, "hydrogen_bonds_accepted": 1}, {"atoms": "Si6–F10", "group": "F", "length_ang": 1.703, "bond_order": 0.5, "charge": -0.61, "hydrogen_bonds_accepted": 1}, {"atoms": "Si6–F11", "group": "F", "length_ang": 1.676, "bond_order": 0.53, "charge": -0.64, "hydrogen_bonds_accepted": 0}, {"atoms": "Si6–O14", "group": "OH₂", "length_ang": 1.889, "bond_order": 0.4, "charge": -0.7, "hydrogen_bonds_accepted": 0}]}], "barrier": {"at_25_C_kJ_per_mol": {"ωB97M-V": 30.9, "PBE0-D3(BJ)": 36.7, "r²SCAN-D4": 23.9, "LC-ωPBE-D3(BJ)": 39.4, "ωB97M-V in C-PCM": 34.4}, "range_over_the_methods_kJ_per_mol": 15.5, "that_range_as_percent_of_ωB97M-V's_barrier": 50, "by_ωB97M-V_it_runs": "from the separate reactants to held point 1", "its_parts_by_ωB97M-V_kJ_per_mol": {"energy_in_a_vacuum": -72.7, "the_continuum": 32.9, "zero_point_energy": 7.9, "thermal_enthalpy": -3.3, "minus_T_times_entropy": 66.2}, "the_same_rise_by_the_structures'_B3LYP-D4_kJ_per_mol": 29.8}, "rates": [{"celsius": 25, "barrier_by_ωB97M-V_kJ_per_mol": 30.9, "log10_of_the_rate_per_second_with_1_mol_per_L_of_etchant": {"ωB97M-V": 7.4, "PBE0-D3(BJ)": 6.4, "r²SCAN-D4": 8.6, "LC-ωPBE-D3(BJ)": 5.9, "ωB97M-V in C-PCM": 6.8}, "log10_of_the_dilute_rate_constant_from_the_separate_reactants_by_ωB97M-V_L_per_mol_s": 7.4}, {"celsius": 80, "barrier_by_ωB97M-V_kJ_per_mol": 42.8, "log10_of_the_rate_per_second_with_1_mol_per_L_of_etchant": {"ωB97M-V": 6.5, "PBE0-D3(BJ)": 5.7, "r²SCAN-D4": 7.6, "LC-ωPBE-D3(BJ)": 5.3, "ωB97M-V in C-PCM": 6.0}}], "other_minima": [{"point": "intermediate 3", "what": "an adduct", "molecules": "Si₂H₂O₂F₇⁻ + HF + 2 H₂O", "free_energy_at_25_C_kJ_per_mol": {"ωB97M-V": -42.9, "PBE0-D3(BJ)": -32.3, "r²SCAN-D4": -46.5, "LC-ωPBE-D3(BJ)": -37.1, "ωB97M-V in C-PCM": -42.8}, "energy_without_thermal_terms_by_ωB97M-V_kJ_per_mol": -132.6, "centre": "Si6", "centre's_charge": 1.99, "centre's_neighbours": [{"atoms": "Si6–O5", "group": "O(Si), which leaves", "length_ang": 1.752, "bond_order": 0.52, "charge": -1.04, "hydrogen_bonds_accepted": 0}, {"atoms": "Si6–F7", "group": "F", "length_ang": 1.675, "bond_order": 0.54, "charge": -0.64, "hydrogen_bonds_accepted": 0, "angle_from_the_leaving_atom": 94}, {"atoms": "Si6–F8", "group": "F", "length_ang": 1.693, "bond_order": 0.51, "charge": -0.64, "hydrogen_bonds_accepted": 0, "angle_from_the_leaving_atom": 90}, {"atoms": "Si6–F9", "group": "F", "length_ang": 1.682, "bond_order": 0.53, "charge": -0.64, "hydrogen_bonds_accepted": 0, "angle_from_the_leaving_atom": 172}, {"atoms": "Si6–F10", "group": "F", "length_ang": 1.716, "bond_order": 0.48, "charge": -0.61, "hydrogen_bonds_accepted": 1, "angle_from_the_leaving_atom": 89}, {"atoms": "Si6–O12", "group": "OH₂", "length_ang": 1.905, "bond_order": 0.39, "charge": -0.7, "hydrogen_bonds_accepted": 0, "angle_from_the_leaving_atom": 86}]}], "ways_into_side_wells": [{"from": "intermediate 1", "to": "intermediate 3", "point": "saddle 3", "what": "Between the two ends of its descents, Si6–O14 forms.", "unstable_mode_per_cm": "50i", "that_mode_mostly_changes": ["Si6–O14"], "free_energy_at_25_C_kJ_per_mol": {"ωB97M-V": -16.9, "PBE0-D3(BJ)": -9.0, "r²SCAN-D4": -18.9, "LC-ωPBE-D3(BJ)": -9.8, "ωB97M-V in C-PCM": -22.1}, "energy_without_thermal_terms_by_ωB97M-V_kJ_per_mol": -97.7, "centre": "Si6", "centre's_charge": 2.06, "centre's_neighbours": [{"atoms": "Si6–O5", "group": "O(Si), which leaves", "length_ang": 1.688, "bond_order": 0.6, "charge": -1.02, "hydrogen_bonds_accepted": 0}, {"atoms": "Si6–F7", "group": "F", "length_ang": 1.691, "bond_order": 0.52, "charge": -0.61, "hydrogen_bonds_accepted": 1, "angle_from_the_leaving_atom": 88}, {"atoms": "Si6–F8", "group": "F", "length_ang": 1.624, "bond_order": 0.6, "charge": -0.6, "hydrogen_bonds_accepted": 0, "angle_from_the_leaving_atom": 111}, {"atoms": "Si6–F9", "group": "F", "length_ang": 1.684, "bond_order": 0.53, "charge": -0.63, "hydrogen_bonds_accepted": 0, "angle_from_the_leaving_atom": 90}, {"atoms": "Si6–F10", "group": "F", "length_ang": 1.637, "bond_order": 0.6, "charge": -0.6, "hydrogen_bonds_accepted": 0, "angle_from_the_leaving_atom": 140}, {"atoms": "Si6–O14", "group": "OH₂", "length_ang": 3.105, "bond_order": 0.04, "charge": -0.71, "hydrogen_bonds_accepted": 1, "angle_from_the_leaving_atom": 72}]}], "net_reaction": {"about": "That bond's reaction with the neutral reagent, between separate molecules in the continuum with no explicit water, each at 1 mol/L but for water, which is pure. Against eight measured equilibria, ωB97M-V's net reactions are 28 kJ/mol (109%) too favourable for the four in which HF replaces a borate's OH, and 6 (47%) off on average for the rest. Against the NBS tables (Wagman et al., J. Phys. Chem. Ref. Data 11, Suppl. 2, 1982), ωB97M-V in SMD hydrates a lone HF 14 kJ/mol (43%) too weakly, and a water 4 kJ/mol (16%) too strongly, which by itself makes the side with HF too high.", "smiles": "F + F[Si](F)(F)O[Si](F)(F)F >> F[Si](F)(F)F + O[Si](F)(F)F", "free_energy_at_25_C_kJ_per_mol": {"ωB97M-V": -27.0, "PBE0-D3(BJ)": -25.4, "r²SCAN-D4": -29.6, "LC-ωPBE-D3(BJ)": -23.5, "CCSD(T)": -25.7, "ωB97M-V in C-PCM": -23.8}, "energy_without_thermal_terms_by_ωB97M-V_kJ_per_mol": -19.3}, "other_saddles_or_held_points": {"about": "These are the structures' own B3LYP-D4 energies, with no thermal terms, above the separate reactants. None is on the paths above.", "list": [{"between": ["intermediate 3", "an adduct"], "is_a_saddle": true, "energy_kJ_per_mol": -109.8, "changing_bonds_ang": ["O–H 1.15", "O–H 1.28"]}, {"between": ["the products' complex", "an adduct"], "is_a_saddle": true, "energy_kJ_per_mol": -98.4, "changing_bonds_ang": ["O–Si 3.06"]}, {"between": ["intermediate 2", "an adduct"], "is_a_saddle": true, "energy_kJ_per_mol": -97.6, "changing_bonds_ang": ["O–H 2.35"]}, {"between": ["the products' complex", "intermediate 3"], "is_a_saddle": true, "energy_kJ_per_mol": -90.7, "changing_bonds_ang": ["O–Si 2.38", "O–H 1.06", "F–H 1.03", "O–H 1.37", "O–H 1.45"]}, {"between": ["an adduct", "an adduct"], "is_a_saddle": true, "energy_kJ_per_mol": -90.2, "changing_bonds_ang": ["F–H 1.10", "F–H 1.19", "O–H 1.25", "O–H 1.17"]}, {"between": ["the products' complex", "an adduct"], "is_a_saddle": true, "energy_kJ_per_mol": -83.0, "changing_bonds_ang": ["O–Si 2.06", "O–H 1.14", "O–H 1.29"]}, {"between": ["the products' complex", "an adduct"], "is_a_saddle": true, "energy_kJ_per_mol": -80.7, "changing_bonds_ang": ["O–Si 2.15"]}, {"between": ["intermediate 3", "an adduct"], "is_a_saddle": true, "energy_kJ_per_mol": -78.4, "changing_bonds_ang": ["Si–F 2.23", "F–H 1.06", "F–H 1.08", "O–H 1.29", "O–H 1.32", "O–H 1.56"]}, {"between": ["the products' complex", "a side reaction's product"], "is_a_saddle": true, "energy_kJ_per_mol": -77.8, "changing_bonds_ang": ["Si–F 2.22", "O–Si 1.96", "Si–F 1.77"]}, {"between": ["an adduct", "an adduct"], "is_a_saddle": true, "energy_kJ_per_mol": -58.8, "changing_bonds_ang": ["Si–F 2.23", "F–H 1.08", "O–H 1.28"]}, {"between": ["intermediate 1", "a side reaction's product"], "is_a_saddle": true, "energy_kJ_per_mol": -53.1, "changing_bonds_ang": ["Si–O 1.95", "Si–F 2.27", "F–H 1.22", "F–H 1.08"]}, {"between": ["intermediate 3", "an adduct"], "is_a_saddle": true, "energy_kJ_per_mol": -18.6, "changing_bonds_ang": ["Si–F 2.59", "F–H 1.07", "F–H 1.24"]}, {"between": ["the reactants' complex", "an adduct"], "is_a_saddle": false, "energy_kJ_per_mol": -17.3, "changing_bonds_ang": ["Si–O 3.37"]}]}, "starts_in_the_search": 21755, "doubts": ["Some of these results are doubtful; see the notes after them."], "series": ["SiF₃ bound to another Si through O, in which what changes is the group that leaves", "SiF₃–OSiF₃ with each etchant"], "structures_ang": {"the separate cluster": ["F -2.474 0.191 0.785", "Si -1.164 -0.685 0.840", "F -0.711 -0.803 2.345", "F -1.514 -2.130 0.315", "O -0.014 -0.032 -0.045", "Si 1.161 0.679 -0.849", "F 1.416 -0.051 -2.223", "F 2.501 0.647 -0.019", "F 0.798 2.184 -1.148"], "held point 1": ["F 0.952 -0.479 4.009", "Si 1.348 0.261 2.657", "F 2.261 -0.785 1.907", "F 2.157 1.528 3.139", "O -0.029 0.588 1.918", "Si -1.267 1.172 1.113", "F -0.876 2.391 0.192", "F -2.359 1.699 2.128", "F -1.954 0.061 0.231", "F 0.977 0.260 -1.098", "F 2.145 1.473 0.476", "O 0.361 -2.255 -0.472", "O -0.982 0.665 -2.848", "O -1.655 -2.064 -2.467", "H -0.035 -2.245 0.412", "H -1.496 -1.121 -2.687", "H 0.627 -1.318 -0.641", "H 1.633 0.939 -0.272", "H -0.595 0.872 -3.711", "H -1.000 -2.239 -1.756", "H -0.214 0.595 -2.231"], "intermediate 1": ["F 1.423 3.558 1.126", "Si 0.759 2.453 0.187", "F 1.458 2.666 -1.220", "F -0.761 2.888 0.074", "O 1.021 1.001 0.767", "Si 0.609 0.045 2.069", "F -0.789 -0.804 2.030", "F -0.195 1.322 2.815", "F 1.596 -0.093 3.354", "F 1.404 -1.266 1.344", "F -0.755 -3.154 -1.410", "O -2.333 -1.029 -0.425", "O 1.071 -1.581 -1.373", "O -0.497 0.584 -1.726", "H -1.934 -1.859 -0.754", "H -1.260 0.108 -1.316", "H -1.997 -0.953 0.485", "H 0.050 -2.509 -1.399", "H 1.323 -1.489 -0.430", "H -0.794 0.839 -2.612", "H 0.604 -0.727 -1.588"], "saddle 1": ["F -0.865 2.387 -1.105", "Si 0.126 1.685 -2.132", "F 0.896 2.907 -2.814", "F -0.753 1.077 -3.307", "O 1.197 0.728 -1.493", "Si 1.475 -0.821 -0.874", "F 1.479 -0.155 0.678", "F 1.156 -1.489 -2.367", "F 3.083 -1.047 -0.927", "F 0.848 -2.195 -0.186", "F -1.218 -0.405 -0.953", "O 0.003 1.788 1.953", "O -0.605 -2.282 2.226", "O -1.870 -0.074 1.310", "H -1.533 -0.246 0.047", "H -0.103 2.580 1.404", "H -1.291 0.672 1.622", "H -1.139 -3.091 2.257", "H -0.049 -2.375 1.429", "H -1.499 -0.884 1.753", "H 0.661 1.241 1.479"], "intermediate 2": ["F 0.981 2.527 -1.046", "Si 1.619 1.068 -0.936", "F 1.381 0.424 -2.381", "F 3.195 1.316 -0.863", "O 1.034 0.148 0.182", "Si 0.820 0.303 1.943", "F 2.287 -0.498 2.217", "F -0.695 1.099 1.659", "F 1.610 1.813 1.911", "F 0.548 0.436 3.609", "F -0.011 -1.208 1.924", "O -2.136 1.041 -0.551", "O -1.543 -0.979 -1.903", "O -0.462 -2.566 -0.304", "H -0.275 -2.070 0.533", "H -1.577 1.074 0.266", "H -1.965 1.871 -1.025", "H -0.888 -0.743 -2.585", "H -1.776 -0.103 -1.357", "H -1.060 -3.289 -0.056", "H -1.085 -1.663 -1.238"], "saddle 2": ["F -2.508 -1.933 -2.296", "Si -1.332 -0.869 -2.116", "F -0.460 -0.984 -3.438", "F -2.072 0.538 -2.155", "O -0.451 -1.130 -0.831", "Si 1.920 0.770 -0.781", "F 2.527 -0.255 -1.942", "F 1.070 1.599 0.414", "F 3.171 1.801 -0.796", "F 0.795 1.285 -1.860", "F 2.226 -0.400 0.347", "O 1.023 -0.946 2.834", "O -1.366 -0.847 1.501", "O -1.596 1.870 1.125", "H -0.679 1.897 0.788", "H 1.556 -0.780 2.033", "H 1.288 -1.829 3.134", "H -0.564 -0.922 2.077", "H -0.832 -1.045 0.137", "H -2.149 2.059 0.352", "H -1.566 0.121 1.474"], "the products' complex": ["F -2.473 0.760 -0.110", "Si -2.849 -0.610 0.607", "F -2.516 -0.443 2.150", "F -4.438 -0.669 0.534", "O -2.315 -1.932 -0.090", "Si 1.290 -1.269 0.222", "F 1.574 -2.029 1.682", "F -0.031 -0.397 0.812", "F 0.199 -2.511 -0.265", "F 2.327 0.022 0.621", "F 2.535 -2.064 -0.569", "O 1.423 2.592 0.863", "O -0.019 1.962 -1.357", "O 0.928 -0.427 -1.429", "H 2.161 3.207 0.733", "H 1.830 1.700 0.868", "H -1.348 -2.158 -0.151", "H 0.548 0.526 -1.415", "H -0.941 1.859 -1.073", "H 1.660 -0.448 -2.066", "H 0.455 2.328 -0.566"], "intermediate 3": ["F -1.698 -2.598 1.734", "Si -1.545 -1.116 1.164", "F -1.797 -0.162 2.415", "F -2.812 -0.908 0.219", "O -0.217 -0.855 0.379", "Si 1.497 -0.855 0.739", "F 1.694 -2.481 0.390", "F 1.165 -1.172 2.369", "F 3.126 -0.619 1.086", "F 1.797 -0.425 -0.894", "F -1.547 1.381 -2.217", "O 1.294 1.000 1.125", "O -0.818 2.226 0.266", "O -0.064 -0.431 -2.784", "H -0.931 0.596 -2.461", "H 2.084 1.541 0.964", "H 0.489 1.492 0.745", "H -1.090 1.957 -0.639", "H -0.710 3.189 0.227", "H 0.617 -0.481 -2.069", "H -0.534 -1.280 -2.756"], "saddle 3": ["F 1.881 -0.938 2.085", "Si 1.982 -0.672 0.523", "F 3.531 -0.471 0.227", "F 1.572 -2.028 -0.191", "O 1.102 0.575 0.122", "Si 0.745 1.530 -1.224", "F -0.375 2.353 -0.261", "F 1.758 2.796 -1.313", "F 1.710 0.531 -2.175", "F -0.332 1.605 -2.454", "F -0.824 -2.834 -2.476", "O -1.144 1.440 2.250", "O -1.294 -1.188 1.500", "O -1.262 -0.838 -1.140", "H -1.009 -2.023 -1.920", "H -0.433 1.598 2.890", "H -0.809 1.808 1.407", "H -2.107 -1.576 1.856", "H -1.266 -0.263 1.854", "H -1.337 -1.000 -0.157", "H -2.088 -0.405 -1.404"]}, "notes_on_the_results": {"doubts": ["The highest point of the climb is held point 1, and no saddle, so the barrier is only a rough one."]}, "run_times": ["search by a learned potential (OrbMol-v2) plus a model of solvation, 9 runs (12 to 21 atoms): 138 to 1,231 s each on 16 vCPUs (AMD EPYC, Intel Xeon).", "convergence of saddles, with the descents to their ends, by B3LYP-D4 in C-PCM water, in PySCF, 38 runs (21 atoms): 49 to 2,369 s each on 8 vCPUs (AMD EPYC, Intel Xeon).", "relaxation of the lowest candidates by B3LYP-D4 in C-PCM water, in PySCF, 13 runs (21 atoms): 70 to 2,085 s each on 8 vCPUs (AMD EPYC, Intel Xeon).", "vibrations by B3LYP-D4 in C-PCM water, in PySCF, 11 runs (21 atoms): 495 to 891 s each on 16 vCPUs (AMD EPYC).", "def2-TZVPD single points in PySCF, in four functionals in SMD water, and in ωB97M-V also in C-PCM and a vacuum, 23 runs (2 to 21 atoms): 11 to 1,191 s each on 4 vCPUs (AMD EPYC, Intel Xeon).", "relaxed scan of a bond by B3LYP-D4 in C-PCM water, in PySCF, 2 runs (21 atoms): 527 to 1,527 s each on 8 vCPUs (Intel Xeon).", "search by a learned potential (OrbMol-v2) plus a model of solvation, 4 runs (2 to 9 atoms): 11 to 93 s each on 4 vCPUs (AMD EPYC, Intel Xeon).", "relaxation of the lowest candidates by B3LYP-D4 in C-PCM water, in PySCF, 8 runs (2 to 12 atoms): 12 to 391 s each on 4 vCPUs (AMD EPYC, Intel Xeon).", "vibrations by B3LYP-D4 in C-PCM water, in PySCF, 7 runs (2 to 12 atoms): 7 to 189 s each on 4 vCPUs (AMD EPYC, Intel Xeon)."]}